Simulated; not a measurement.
{"formula": "TiTaPdAu", "space_group": "P4mm", "property": "orbital make-up of the electronic states", "method": {"name": "r²SCAN, with Löwdin's projections of the states", "program": "our DFT code", "known_error": "In our tests on 61 crystals, our DFT code and VASP agreed within 0.05 eV on a centre and 1 point on a share nine times in ten, but another choice of orbitals often changes a share by 10 to 60% of itself, and typically moves a centre by 0.1 eV, or by 0.3 for an early metal's d and 0.7 for a metal's p."}, "notes": ["Our DFT code projects the states on free atoms' orbitals, made orthogonal by Löwdin's method, and our own script averages over energy, so counts and shares are approximate.", "A shell's centre is the mean energy of the middle 80% of its filled states, over all its element's atoms, and its marks are the means around their 10% and 90% points. Its count includes its share of the bonds, so a formally empty shell has one too.", "Energies are from the Fermi level, and states are counted down to −12 eV, or −17 for Ti 3d and Ta 5d. A shell may have gaps between its marks, so its centre is a mean and needn't be a level. Weight in a distant band can pull a mark far out, and the centre too.", "Densities of states are of both spins, and are converged to about 5%, except beside narrow peaks and in dips. Those at the Fermi level are averaged over about 0.1 eV, so beside a steep edge they take in its tail.", "The rest of the states lies in shells that aren't named, such as most elements' outer s, or in no orbital, as between the atoms. Most metals' empty p shells aren't projected on, so their neighbours' counts and shares take in part of that weight.", "These states are calculated without spin–orbit coupling, which would split Au 5d and Ta 5d."], "values": {"filled_shells": {"Ti 3d": {"electrons_per_atom": 2.9, "centre_eV": -1.97, "lower_mark_eV": -5.4, "upper_mark_eV": -0.5}, "Ta 5d": {"electrons_per_atom": 3.9, "centre_eV": -2.45, "lower_mark_eV": -5.3, "upper_mark_eV": -0.8}, "Pd 4d": {"electrons_per_atom": 9.2, "centre_eV": -3.82, "lower_mark_eV": -5.8, "upper_mark_eV": -2.0}, "Au 5d": {"electrons_per_atom": 9.5, "centre_eV": -5.35, "lower_mark_eV": -6.4, "upper_mark_eV": -3.2}}, "states_at_the_fermi_level_per_eV_per_atom": 0.42, "mean_states_per_eV_per_atom_in_ranges_from_the_fermi_level": {"−1.5 to 0 eV": 0.79, "−0.3 to 0 eV": 0.45, "0 to 0.3 eV": 0.46, "0 to 1.5 eV": 0.81}, "shares_at_the_fermi_level_percent": {"Ti 3d": 33, "Ta 5d": 26, "Pd 4d": 7, "Au 5d": 3, "the rest": 31}, "states_at_the_fermi_level_per_eV_per_atom_of_its_element": {"Ti 3d": 0.56, "Ta 5d": 0.45, "Pd 4d": 0.12, "Au 5d": 0.048}}, "structure": {"cell": {"a": 3.285, "c": 6.121}, "sites": [["Ti", "1a", 0, 0, 0], ["Ta", "1b", 0.5, 0.5, 0.2779], ["Pd", "1a", 0, 0, 0.5035], ["Au", "1b", 0.5, 0.5, 0.7718]], "relaxed_in": "r²SCAN", "starting_structure": "a calculated one from the Alexandria database"}, "ground_state": {"method": "r²SCAN", "program": "our DFT code", "energy_above_hull_meV_per_atom": 45, "magnetic_order": "none"}, "notes_on_the_results": {"notes": ["Within 1.5 eV of the Fermi level the density of states, per eV and atom and averaged over about 0.1 eV, is highest (1.81) at −1.45 eV. It stays above half of that from −1.68 to −1.07 eV, which reaches beyond those 1.5 eV. Within 1.5 eV of the Fermi level it is lowest (0.42) at the Fermi level."]}, "run_times": {"this_property": ["Our DFT code, r²SCAN single point with density of states (4 atoms, 726 k-points, 4,400-point k-mesh for the density of states): 38 s on 4 vCPUs (AMD EPYC)."]}}